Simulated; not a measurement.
{"formula": "Au", "space_group": "Fm-3m", "property": "the elastic constants, and the bulk, shear and Young's moduli", "method": {"name": "small strains, starting from the crystal as relaxed in AM05", "program": "VASP 6.6.1", "run_in": "AM05", "as_run": ["VASP strained the relaxed crystal, in AM05."], "in_general": "The cell is strained slightly along each independent direction, its atoms are relaxed, and the elastic constants are read from the stresses, in the ground state's own method and magnetic order. The moduli are Hill's means for a dense polycrystal at 0 K. They say how a perfect crystal gives at first, and nothing of when it yields or breaks. Our DFT code, VASP or ABINIT gives the forces and stresses, and our own scripts fit the constants to them. Outside our DFT code they also relax the atoms, and they correct VASP's stress for its cutoff."}, "notes": ["VASP strained the relaxed crystal, in AM05."], "values": {"bulk_modulus_in_GPa": 172, "shear_modulus_in_GPa": 25, "Young's_modulus_in_GPa": 72}, "structure": {"cell": {"a": 4.079}, "sites": [["Au", "4a", 0, 0, 0]], "relaxed_in": "AM05", "starting_structure": "a measured one from the Crystallography Open Database"}, "notes_on_the_results": {"notes": ["Elastic constants in GPa (atoms relaxed under strains of about 2%): C₁₁ = 191, C₁₂ = 163, C₄₄ = 37.2.", "A polycrystal, by Hill's mean: bulk modulus 172 GPa, shear modulus 25.2 GPa, Young's modulus 72.0 GPa, Poisson's ratio 0.43."]}, "run_times": {"this_calculation": ["The learned potential PET-OMat, finite-difference Hessian to precondition DFT's relaxation, 2 runs (1 atom): 1 s each on 4 vCPUs (AMD EPYC).", "VASP, AM05 relaxation in a fixed cell for the elastic constants, 2 runs (1 atom, 28×28×28 k-mesh, 1 step): 66 to 74 s each on 16 vCPUs.", "Together these used 37 vCPU-minutes."]}}